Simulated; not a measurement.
{"formula": "Nd3Ga3Ge2O10S3", "space_group": "P-62c", "property": "the gap in a hybrid made for molecules, with unscreened exchange at long range", "method": {"name": "a long-range corrected hybrid, starting from the crystal as relaxed in r²SCAN", "program": "dft", "settings": {"hybrid": "CAM-B3LYP"}, "run_in": "CAM-B3LYP", "as_run": ["The DFT code calculated the crystal as relaxed in r²SCAN, with no atom moved, in CAM-B3LYP, which has 19% exact exchange at short range and 65% at long range, with parameters fitted to molecules."], "in_general": "CAM-B3LYP (Yanai et al., 2004) and LC-ωPBE (Vydrov and Scuseria, 2006) lack a crystal's screening. Spin–orbit coupling and zero-point motion are left out. Allowing for those, in our tests CAM-B3LYP's gaps were 1 to 3 eV too wide in semiconductors and main-group oxides, and LC-ωPBE's 4 to 5, reaching 5 and 7 with partly filled d shells. CAM-B3LYP was within about 1 eV in alkali halides and alkaline-earth fluorides. The DFT code gives the levels and the moments. Our own scripts find the band edges, taking levels between the k-mesh's points from a like hybrid of shorter range.", "caveats": ["The 4f electrons of Nd are held in the core, so these bands lack their levels, some of which may really lie inside a gap.", "The starting structure is from Yan et al., Dalton Transactions, 2025, doi:10.1039/d5dt01100k, with one misprinted coordinate corrected.", "Our PAW files hold the 4f electrons of Nd in the core, as those of a trivalent ion, so its 4f moments and levels are left out unless a method treats that shell by name."]}, "notes": ["The DFT code calculated the crystal as relaxed in r²SCAN, with no atom moved, in CAM-B3LYP, which has 19% exact exchange at short range and 65% at long range, with parameters fitted to molecules.", "The 4f electrons of Nd are held in the core, so these bands lack their levels, some of which may really lie inside a gap."], "structure": {"cell": {"a": 10.06, "c": 7.357}, "sites": [["Nd", "6h", 0.0305, 0.3857, 0.25], ["Ga", "6g", 0.8096, 0, 0], ["Ge", "4f", "1/3", "2/3", 0.0065], ["O", "2c", "1/3", "2/3", 0.25], ["O", "6g", 0.1778, 0, 0], ["O", "12i", 0.159, 0.5034, 0.5371], ["S", "6h", 0.0203, 0.6917, 0.25]], "relaxed_in": "r²SCAN", "starting_structure": "a measured one, from a paper's table"}, "values": {"band_gap_by_CAM-B3LYP_in_eV": 7.58}, "notes_on_the_results": {"notes": ["Band gap (CAM-B3LYP): 7.58 eV. Whether it is direct is left open, since the calculated cell is nearly 2 copies of a smaller one, whose bands it folds together. r²SCAN's own gap is 3.77 eV."]}, "run_times": {"this_calculation": ["CAM-B3LYP single point (42 atoms, 12 k-points): 2.1 min on 16 vCPUs (AMD EPYC).", "The DFT code, double-range-separated hybrid single point with band energies (42 atoms, 12 k-points, bands at 4 k-points): 8.6 min on 16 vCPUs (Intel Xeon).", "Together these used 2.8 vCPU-hours."]}}